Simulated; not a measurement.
{"formula": "Rb3Sr2PtO6", "space_group": "C2/m", "property": "effective masses", "method": {"name": "r²SCAN without spin–orbit coupling or phonons, as the bare bands' conductivity masses, averaged over each edge's carriers at 300 K", "program": "The DFT code and BoltzTraP2 26.3.1"}, "notes": ["A carrier's mass is the harmonic mean over directions.", "The distance to the next band is the least at one k-point, among the states within 0.1 eV of the edge.", "Spin–orbit coupling on its heavy atoms can change the masses markedly.", "The moments are held in their order, which a real crystal may have lost at 300 K. Another order, even of nearly the same energy, can halve or double a heavy mass.", "Values are capped at 50 mₑ. A heavier mass is only rough, and the interpolation's noise can make it far too light.", "The remaining notes are on the crystal's structure and ground state.", "The magnetic orders were compared without spin–orbit coupling, which is strong on Pt, and can change which is lowest.", "r²SCAN can choose the wrong magnetic order, or give one to a crystal that really has none."], "caution": "Some of these results are doubtful; see the notes after them.", "structure": {"cell": {"a": 6.147, "b": 10.549, "c": 6.719, "beta": 108.33}, "sites": [["Rb", "2a", 0, 0, 0], ["Rb", "4g", 0, 0.3332, 0], ["Sr", "4h", 0, 0.1663, 0.5], ["Pt", "2d", 0, 0.5, 0.5], ["O", "4i", 0.2793, 0, 0.6836], ["O", "8j", 0.1981, 0.3625, 0.6792]], "relaxed_in": "r²SCAN", "starting_structure": "a calculated one from the Alexandria database"}, "values": {"electron_mass_mₑ": 24, "electron_masses_by_direction_mₑ": {"along b": 13, "at 6° from a": 23, "at 6° from the normal to the ab plane": "over 50"}, "electron_density_of_states_mass_mₑ": 15, "effective_density_of_conduction_states_at_300_K_per_cm3": 1.4e+21, "distance_to_the_next_conduction_band_of_its_spin_eV": 2.19, "hole_mass_mₑ": 5.0, "hole_masses_by_direction_mₑ": {"at 8° from a": 2.0, "at 8° from the normal to the ab plane": 10, "along b": "over 50"}, "hole_density_of_states_mass_mₑ": 9.2, "effective_density_of_valence_states_at_300_K_per_cm3": 7e+20, "distance_to_the_next_valence_band_of_its_spin_eV": 0.05}, "ground_state": {"method": "r²SCAN", "program": "dft", "energy_above_hull_meV_per_atom": 62, "magnetic_order": "antiferromagnetic"}, "notes_on_the_results": {"notes": ["Electrons: 13.3 mₑ along b, 23.1 at 6° from a and 160 at 6° from the normal to the ab plane, with a harmonic mean of 24.1. Their density-of-states mass, with all bands and valleys, is 14.7 mₑ. At the edge's own wavevector, the next band of its spin lies 2.45 eV higher. Among the states within 0.1 eV of the edge, that vertical distance falls to about 2.19 eV.", "Holes: 2.05 mₑ at 8° from a, 10.4 at 8° from the normal to the ab plane and 70 along b, with a harmonic mean of 5.01. Their density-of-states mass, with all bands and valleys, is 9.21 mₑ. At the edge's own wavevector, the next band of its spin lies 0.24 eV lower. Among the states within 0.1 eV of the edge, that vertical distance falls to about 0.05 eV.", "The gap of these bands, 0.16 eV, is well under HSE06's, 1.27, but HSE06 can overstate the gaps of such compounds, so either may be the nearer.", "The real crystal may be a metal, without these band edges.", "The magnetic cell is twice as large as the crystal's primitive cell. That folds the bands, so the next band can be the same one, brought from another wavevector.", "The remaining notes are on the crystal's structure and ground state.", "Without a U, the gap in r²SCAN of a compound with moments on an open d shell can be several times too narrow.", "Spin–orbit coupling takes the ground state's largest spin moment from 0.35 to 0.16 μB."], "on_the_method": {"known_error": "We have no test on magnets or on bands as narrow as its electrons' and holes', whose masses depend strongly on the functional, and whose real carriers often hop as small polarons."}}, "run_times": {"this_property": ["r²SCAN single point with band energies, 5 runs (24 atoms, 256 k-points, spin-polarised): from 39 s (bands at 284 k-points) to 2.4 min (bands at 320 k-points) on 16 vCPUs, summing to 6.8 min.", "BoltzTraP2, band interpolation and Boltzmann transport (24 atoms, 10 bands, 552 irreducible k-points): 8 s on 4 vCPUs (AMD EPYC).", "Together these used 1.8 vCPU-hours."]}}